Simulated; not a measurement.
{"formula": "Hf2GaAl", "space_group": "Amm2", "property": "plasma frequency and Fermi velocity", "method": {"name": "r²SCAN", "program": "The DFT code and BoltzTraP2 26.3.1", "known_error": "In our tests on 28 metals, its plasma frequencies missed the measured ones by 13% in the median and were mostly too high, most of all in the magnets Fe and FeSn, at 1.7 and 2.6 times the measured."}, "notes": ["BoltzTraP2 interpolated the bands from 478 irreducible k-points. The sums over the Fermi surface are at 300 K, without spin–orbit coupling. The plasma frequency is Drude's, unscreened. All electrons are taken to have one mean free path λ, which isn't calculated. Correlations that make electrons heavier are left out."], "values": {"plasma_frequency_eV": 5.12, "rms_fermi_velocity_1e5_m_per_s": 6.07, "resistivity_times_mean_free_path_1e-16_ohm_m2": 11.7, "lowest_plasma_frequency_eV": 3.83, "highest_plasma_frequency_eV": 6.77, "resistivity_times_mean_free_path_along_best_axis_1e-16_ohm_m2": 6.69, "resistivity_times_mean_free_path_along_worst_axis_1e-16_ohm_m2": 20.8}, "structure": {"cell": {"a": 4.143, "b": 3.343, "c": 10.676}, "sites": [["Hf", "2a", 0, 0, 0], ["Hf", "2b", 0.5, 0, 0.3218], ["Ga", "2a", 0, 0, 0.7335], ["Al", "2b", 0.5, 0, 0.5894]], "relaxed_in": "r²SCAN", "starting_structure": "a calculated one from the Alexandria database"}, "ground_state": {"method": "r²SCAN", "program": "dft", "energy_above_hull_meV_per_atom": 34, "magnetic_order": "none"}, "notes_on_the_results": {"notes": ["The plasma frequency is 6.77 eV along b, 4.27 along a and 3.83 along c, with a root mean square of 5.12. On their own k-mesh, these sums have 0.50 states per eV and atom at the Fermi level.", "The resistivity times λ is 6.69 × 10⁻¹⁶ Ω m² along b, 16.8 along a and 20.8 along c, with a harmonic mean of 11.7."]}, "run_times": {"this_property": ["r²SCAN single point with band energies, 3 runs (4 atoms, 576 k-points): from 19 s (bands at 192 k-points) to 25 s (bands at 320 k-points) on 4 vCPUs (AMD EPYC), summing to 67 s.", "BoltzTraP2, band interpolation and Boltzmann transport, 2 runs (4 atoms, 5 bands): 9 s (192 irreducible k-points) and 10 s (478 irreducible k-points) on 4 vCPUs (AMD EPYC).", "Together these used 5.7 vCPU-minutes."]}}